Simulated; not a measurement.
{"formula": "In7IrVO8", "space_group": "F-43m", "property": "effective masses", "method": {"name": "r²SCAN without spin–orbit coupling or phonons, as the bare bands' conductivity masses, averaged over each edge's carriers at 300 K", "program": "The DFT code and BoltzTraP2 26.3.1", "known_error": "We have no test on magnets or on bands as narrow as its holes', whose masses depend strongly on the functional, and whose real carriers often hop as small polarons."}, "notes": ["The distance to the next band is the least at one k-point, among the states within 0.1 eV of the edge.", "The masses are averaged over magnetic domains.", "The moments are held in their order, which a real crystal may have lost at 300 K. Another order, even of nearly the same energy, can halve or double a heavy mass.", "The remaining notes are on the crystal's structure and ground state.", "r²SCAN can choose the wrong magnetic order, or give one to a crystal that really has none."], "caution": "Some of these results are doubtful; see the notes after them.", "values": {"electron_mass_mₑ": 0.3, "electron_density_of_states_mass_mₑ": 0.29, "effective_density_of_conduction_states_at_300_K_per_cm3": 3.8e+18, "distance_to_the_next_conduction_band_of_its_spin_eV": 0.36, "hole_mass_mₑ": 24, "hole_density_of_states_mass_mₑ": 10, "effective_density_of_valence_states_at_300_K_per_cm3": 8.4e+20, "distance_to_the_next_valence_band_of_its_spin_eV": 1.11}, "structure": {"cell": {"a": 10.186}, "sites": [["In", "4a", 0, 0, 0], ["In", "24g", 0.5009, 0.25, 0.25], ["Ir", "4c", 0.25, 0.25, 0.25], ["V", "4b", 0.5, 0.5, 0.5], ["O", "16e", 0.6023, 0.6023, 0.6023], ["O", "16e", 0.8801, 0.8801, 0.8801]], "relaxed_in": "r²SCAN", "starting_structure": "a calculated one from the Open Quantum Materials Database"}, "ground_state": {"method": "r²SCAN", "program": "dft", "energy_above_hull_meV_per_atom": 0, "magnetic_order": "antiferromagnetic", "kind_of_order_is_decided_in_this_method": false}, "notes_on_the_results": {"notes": ["The gap of these bands, 0.20 eV, is well under HSE06's, 1.78, but HSE06 can overstate the gaps of such compounds, so either may be the nearer.", "The real crystal may be a metal, without these band edges.", "The magnetic cell is twice as large as the crystal's primitive cell. That folds the bands, so the next band can be the same one, brought from another wavevector.", "The remaining notes are on the crystal's structure and ground state.", "The magnetic order is undecided, since the orders that were compared may have ended in different structures or states.", "A distortion to a lower symmetry shifts atoms by up to 0.04 Å, which is averaged out in the structure that is given.", "The ground state's band edges weren't searched for again with spin–orbit coupling, so its gap with that may be too wide.", "Without a U, the gap in r²SCAN of a compound with moments on an open d shell can be several times too narrow."]}, "run_times": {"this_property": ["r²SCAN single point with band energies, 7 runs (34 atoms, 72 k-points, spin-polarised): from 41 s (bands at 1 k-point) to 7.2 min (bands at 320 k-points) on 16 vCPUs (AMD EPYC), summing to 19 min.", "BoltzTraP2, band interpolation and Boltzmann transport (34 atoms, 6 bands, 159 irreducible k-points): 6 s on 4 vCPUs (AMD EPYC).", "Together these used 5.2 vCPU-hours."]}}